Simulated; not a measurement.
{"formula": "SrPdPt2Ga4", "space_group": "R-3m", "property": "plasma frequency and Fermi velocity", "method": {"name": "r²SCAN", "program": "The DFT code and BoltzTraP2 26.3.1", "known_error": "In our tests on 28 metals, its plasma frequencies missed the measured ones by 13% in the median and were mostly too high, most of all in the magnets Fe and FeSn, at 1.7 and 2.6 times the measured."}, "notes": ["BoltzTraP2 interpolated the bands from 438 irreducible k-points. The sums over the Fermi surface are at 300 K, without spin–orbit coupling. The plasma frequency is Drude's, unscreened. All electrons are taken to have one mean free path λ, which isn't calculated. Correlations that make electrons heavier are left out."], "structure": {"cell": {"a": 4.284, "c": 28.109}, "sites": [["Sr", "3a", 0, 0, 0], ["Pd", "3b", 0, 0, 0.5], ["Pt", "6c", 0, 0, 0.2301], ["Ga", "6c", 0, 0, 0.1325], ["Ga", "6c", 0, 0, 0.4058]], "relaxed_in": "r²SCAN", "starting_structure": "a calculated one from the Alexandria database"}, "values": {"plasma_frequency_eV": 5.07, "rms_fermi_velocity_1e5_m_per_s": 7.87, "resistivity_times_mean_free_path_1e-16_ohm_m2": 16.5, "lowest_plasma_frequency_eV": 2.38, "highest_plasma_frequency_eV": 5.97, "resistivity_times_mean_free_path_along_best_axis_1e-16_ohm_m2": 12.2, "resistivity_times_mean_free_path_along_worst_axis_1e-16_ohm_m2": 56.5}, "ground_state": {"method": "r²SCAN", "program": "dft", "energy_above_hull_meV_per_atom": 105, "magnetic_order": "none"}, "notes_on_the_results": {"notes": ["The plasma frequency is 5.97 eV in the ab plane and 2.38 along c, with a root mean square of 5.07. On their own k-mesh, these sums have 0.30 states per eV and atom at the Fermi level.", "The resistivity times λ is 12.2 × 10⁻¹⁶ Ω m² in the ab plane and 56.5 along c, with a harmonic mean of 16.5."]}, "run_times": {"this_property": ["r²SCAN single point with band energies (8 atoms, 392 k-points, bands at 66 k-points): 31 s on 4 vCPUs (Intel Xeon).", "r²SCAN single point with band energies, 4 runs (8 atoms, 392 k-points): from 9 s (bands at 144 k-points) to 37 s (bands at 320 k-points) on 16 vCPUs (Intel Xeon), summing to 80 s.", "BoltzTraP2, band interpolation and Boltzmann transport, 3 runs (8 atoms, 6 bands): from 9 s (66 irreducible k-points) to 10 s (144 irreducible k-points) on 4 vCPUs (Intel Xeon), summing to 28 s.", "Together these used 25 vCPU-minutes."]}}